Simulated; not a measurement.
{"formula": "La3AgIn2", "space_group": "P-3m1", "property": "Bader charges", "method": {"name": "r²SCAN, with Bader's analysis of the density", "program": "our DFT code", "known_error": "In our tests on over 100 crystals, our DFT code's and VASP's mean charges of an element differed by 0.01 e in the median, and by about 0.3 e at most, in perchlorates, where our DFT code's match a calculation with all the electrons."}, "notes": ["Sites are numbered by element in the order of the structure's list, and are given only where an element's atoms differ by 0.05 e or more.", "A Bader charge is not an oxidation state: in a salt it's usually smaller, and in an alloy it also counts how the atoms share the space.", "Our own script averages the atoms' charges, and gives any maximum of the density on a bond between two like atoms of a non-metal or metalloid to those atoms.", "Electrons between the atoms, as in an electride, count as an atom's unless the density has a maximum there."], "caution": "The crystal's structure or ground state is in some doubt; see the notes after the results.", "structure": {"cell": {"a": 5.54, "c": 13.646}, "sites": [["La", "2c", 0, 0, 0.2543], ["La", "2d", "1/3", "2/3", 0.0897], ["La", "2d", "1/3", "2/3", 0.5855], ["Ag", "2d", "1/3", "2/3", 0.3375], ["In", "1a", 0, 0, 0], ["In", "1b", 0, 0, 0.5], ["In", "2d", "1/3", "2/3", 0.8333]], "relaxed_in": "r²SCAN", "starting_structure": "a guess, made by putting other elements into a known structure and scaling its cell"}, "values": {"mean_charges_e": {"La": 1.24, "Ag": -1.09, "In": -1.31}, "charges_of_unlike_sites_e": {"La1": 1.23, "La2": 1.22, "La3": 1.27, "In1": -1.09, "In2": -1.45, "In3": -1.36}, "mean_basin_volumes_Å3": {"La": 26.2, "Ag": 30.7, "In": 36.1}}, "ground_state": {"method": "r²SCAN", "program": "our DFT code", "energy_above_hull_meV_per_atom": 30, "magnetic_order": "ferromagnetic", "kind_of_order_is_decided_in_this_method": false}, "notes_on_the_results": {"notes": ["The remaining notes are on the crystal's structure and ground state.", "Another structure of this formula, one from Alexandria in space group P4/mmm, lies 10 meV per atom below the crystal.", "The magnetic order is undecided, since the lowest states are too close to rank with confidence. DFT often gives a metal weak moments that the real one lacks, so this one's may not be real."]}, "run_times": {"this_property": ["Our DFT code, r²SCAN single point with Bader charges (12 atoms, 243 k-points, spin-polarised): 70 s on 16 vCPUs (Intel Xeon)."]}}